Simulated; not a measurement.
{"step": "CH3OH* → CH3* + OH*", "face": "Al₃Ti(110)", "about": "Part of a network of reactions for the thermal atomic layer deposition of Al3Ti on itself. The slab was cut from the crystal at rev-vdW-DF2's lattice (a = 3.833, c = 8.610 Å), and is 8.1 Å thick, with its lowest 57% of atoms held and Al outermost. In rev-vdW-DF2 it had the lowest surface energy of 23 endings of 9 low-index faces that aren't polar, each in its smallest cell, at chemical potentials midway between those of the film's equilibria with its two neighbouring solids. In rev-vdW-DF2's tests of this slab with Cl, CO and an adatom, a finer k-mesh than the energies' moved an energy of adsorption by up to 0.03 eV (1.9%), a wider cell (where the site was the same) by 0.007 eV (0.5%), and more held layers by 0.07 eV (4.5%), where the percentages are of those energies' mean size.", "method": "Plane-wave PAW DFT in our DFT code. rev-vdW-DF2 made the structures and vibrations, from starts that learned potentials proposed, and r²SCAN+rVV10, optB88-vdW and RPBE are single points on those structures. optB88-vdW is close kin to rev-vdW-DF2, so their agreement shows little, and RPBE has no dispersion, so it binds large fragments too weakly. A star marks what is adsorbed. Each fragment is alone in its cell on a clean face, where a film that grows is crowded and rough. Energies are electronic, with no zero-point energy unless they say so. The slab is Al66Ti18, with its lowest 48 atoms held, in a cell of 1.40 nm² by 25 Å, with a dipole correction. Its k-mesh is 2×2 shifted for structures and 3×3 shifted for energies, which are extrapolated from a Gaussian smearing of 0.2 eV. Each energy had a search for lower electronic states. rev-vdW-DF2's also tested for a magnet, and the other methods have spin only where it found one. Wavenumbers are with the slab held still, so by the reduced mass the stretch of a bond to one of its atoms is too low, by up to about half where that atom is much the lighter. Reactants and products are each at their lowest found, and apart, from runs that aren't among those timed here. Free molecules and solids were relaxed in rev-vdW-DF2 too, in cells and meshes of their own, and each method has one cutoff for them and the slab. Atoms count as bonded within 1.22 times the sum of their covalent radii plus 0.1 Å, and hollows of different stacking aren't told apart.", "search": "The learned potential PET-MAD began 18 scans and 40 guesses with the bonds half made, and refined the lowest, which it also tried at 24 other places. Another learned potential climbed from 32 copies of the lowest tops. DFT tried 2 of the lowest paths, and a lower one may exist. Moves between sites and conformers are taken to be faster than the step. One calculator jumped between all these structures, which is the likely cause of any warning on its trajectory's energy.", "known_errors": ["Against 15 barriers of small molecules on Ru, Rh, Ir and NiAl, derived from measurements (three are those of functionals that match molecular beams, one of them RPBE), the mean absolute error was 0.41 eV (46% of the mean size) in rev-vdW-DF2, 0.50 (55%) in r²SCAN+rVV10, 0.35 (39%) in optB88-vdW and 0.16 (18%) in RPBE. On average rev-vdW-DF2 put the 7 from the gas 0.56 eV (77%) too low, the 5 splittings on the surface 0.29 eV (31%) too low and the 3 recombinations 0.28 eV (22%) too high. In rev-vdW-DF2, 29 differences between them of over 0.2 eV (0.87 on average) were 58% off, and 86% had the right sign. So rev-vdW-DF2 missed our pass mark (0.2 eV and 25%, with differences under 50% off and 85% right in sign). RPBE met it. Trends between faces are barely tested. No measured case had a halogen, a precursor or a large ligand, or was on Mo or a silicide.", "A random 162 steps were searched again on PET-MAD alone, about three times as hard and from another seed. In rev-vdW-DF2 its top was over 0.1 eV lower (about 14% of a typical barrier) in 24, and that much higher in 11. Only 10 of the lower ones were converged saddles that lead to the products, and those were at most 0.5 eV lower.", "As a test of the program alone, VASP made r²SCAN+rVV10 single points on the same structures for 1099 steps of smaller fragments without spin. Its barriers differed from our DFT code's by a mean 0.004 eV (0.6% of their mean size), and by at most 0.03."], "outcome": "The top is a saddle that was converged on DFT's forces, with a negative curvature along its mode. DFT relaxations from its two sides gave the structures before and after it. Those could stop at 0.05 eV/Å, so either may be a shelf and no true minimum.", "top_above_the_reactants_eV": {"r²SCAN+rVV10": 1.14, "optB88-vdW": 1.08, "RPBE": 1.15}, "top_above_the_free_molecule_eV": {"r²SCAN+rVV10": 0.37, "optB88-vdW": 0.37, "RPBE": 0.9, "signs": "agree"}, "reaction_energy_eV": {"rev-vdW-DF2": -1.24, "r²SCAN+rVV10": -1.28, "optB88-vdW": -1.34, "RPBE": -1.21, "range": "0.13 eV, 10% of their mean size (0.10 eV without RPBE)", "signs": "agree"}, "rates": {"about": "By transition-state theory, at kT/h over the highest in free energy of the top and the two sides, with no tunnelling, diffusion or count of equivalent paths. Where two fragments meet, a constant is per site, and is to be multiplied by both coverages. The adsorbate's atoms vibrate harmonically on a rigid slab, with imaginary modes and those under 50 cm⁻¹ raised to that, which understates the entropy of what is loosely bound.", "°C": [200, 300, 400], "forward": {"rev-vdW-DF2_zero_point_change_to_the_top_eV": -0.14, "rev-vdW-DF2_prefactor_over_the_top_at_300_°C_per_s": "1.5e+13", "log10_rate_constant_per_s": {"rev-vdW-DF2": [2.5, 4.4, 5.8], "r²SCAN+rVV10": [2.3, 4.3, 5.7], "optB88-vdW": [3.0, 4.9, 6.2], "RPBE": [2.3, 4.3, 5.7], "range": [0.7, 0.6, 0.5], "range_without_RPBE": [0.7, 0.6, 0.5]}}, "backward": {"rev-vdW-DF2_zero_point_change_to_the_top_eV": -0.01, "rev-vdW-DF2_prefactor_over_the_top_at_300_°C_per_s": "1.0e+13", "log10_rate_constant_per_s": {"rev-vdW-DF2": [-12.1, -7.7, -4.6], "r²SCAN+rVV10": [-12.8, -8.2, -5.0], "optB88-vdW": [-12.7, -8.2, -5.0], "RPBE": [-12.0, -7.6, -4.5], "range": [0.8, 0.6, 0.5], "range_without_RPBE": [0.7, 0.5, 0.4]}}, "from_the_gas": {"about": "Of an ideal gas that is trapped at every collision, and then either leaves or takes this step, on 15 sites a nm².", "collisions_per_site_and_s_at_10_Pa": [14000.0, 13000.0, 12000.0], "log10_chance_per_collision": {"rev-vdW-DF2": [-6.8, -5.9, -5.3], "r²SCAN+rVV10": [-6.1, -5.4, -4.8], "optB88-vdW": [-6.1, -5.4, -4.8], "RPBE": [-11.7, -10.0, -8.8], "range": [5.6, 4.6, 4.0], "range_without_RPBE": [0.7, 0.5, 0.5]}}}, "in_rev-vdW-DF2": {"apart": {"CH3OH*": "O to 1 Al", "CH3*": "C to 1 Al", "OH*": "O to 2 Al"}, "along_the_path": {"before": {"eV_against_the_top_on_the_structures_mesh": -1.1, "parting_C1–O5_Å": 1.46, "bonded": "O to 1 Al"}, "top": {"eV_against_the_top_on_the_structures_mesh": 0.0, "parting_C1–O5_Å": 1.97, "bonded": "O to 2 Al"}, "after": {"eV_against_the_top_on_the_structures_mesh": -2.4, "parting_C1–O5_Å": 4.14, "bonded": "C to 1 Al; O to 2 Al"}}, "at_the_top": {"bonds_to_the_slab_Å": {"O5–Al(s)": [2.04, 2.05]}, "own_bonds_Å": {"C1–H2": 1.09, "C1–H3": 1.09, "C1–H4": 1.09, "O5–H6": 0.99}, "bader_charge_e": -0.58, "bader_charges_e": {"C1": 0.03, "H2": 0.06, "H3": 0.05, "H4": 0.05, "O5": -1.33, "H6": 0.54}, "work_function_eV": {"clean": 4.3, "with_it": 3.81}, "moment_of_the_cell_μB": 0.33, "largest_move_of_a_slab_atom_Å": 0.07, "wavenumbers_cm-1": "545i 50 66 86 139 200 292 673 693 725 789 962 1369 1379 3012 3174 3186 3414", "structure_Å": "C1 0.00 0.00 3.07; H2 -0.08 -0.93 2.51; H3 -0.89 0.35 3.60; H4 0.97 0.26 3.48; O5 -0.05 1.20 1.51; H6 -0.04 2.11 1.90; Al(s) 1.33 1.02 0.01; Al(s) -1.44 1.02 0.01"}}, "notes": ["No barrier was sought between the gas and its adsorbed state."], "doubts": ["Some of these results are doubtful; see the notes after them."], "notes_on_the_results": {"doubts": ["The top has a moment in r²SCAN+rVV10 that differs from rev-vdW-DF2's by over 2 μB, so that energy may include the slab's own magnetism."]}, "run_times": ["a search for a fragment's poses with the learned potential PET-MAD (90 atoms): 180 s on 16 vCPUs (Intel Xeon).", "a search for a step's saddles with the learned potential PET-MAD (90 atoms): 608 s on 16 vCPUs (AMD EPYC).", "rev-vdW-DF2 search for a saddle and its ends in our DFT code, with the learned potential PET-MAD choosing the steps, 3 runs (90 atoms): 573 to 7,355 s each on 16 vCPUs (AMD EPYC, Intel Xeon).", "rev-vdW-DF2 relaxation of a slab in our DFT code (84 atoms): 22 s on 16 vCPUs (AMD EPYC).", "rev-vdW-DF2 single point on a slab in our DFT code, with a search for lower electronic states, 4 runs (84 to 90 atoms): 16 to 367 s each on 16 vCPUs (AMD EPYC, Intel Xeon).", "r²SCAN+rVV10 single point on a slab in our DFT code, with a search for lower electronic states, 3 runs (84 to 90 atoms): 87 to 1,483 s each on 16 vCPUs (AMD EPYC, Intel Xeon).", "optB88-vdW single point on a slab in our DFT code, with a search for lower electronic states, 3 runs (84 to 90 atoms): 23 to 152 s each on 16 vCPUs (AMD EPYC).", "RPBE single point on a slab in our DFT code, with a search for lower electronic states, 3 runs (84 to 90 atoms): 21 to 1,462 s each on 16 vCPUs (AMD EPYC, Intel Xeon).", "searches for saddles and their ends with a learned potential, and not DFT (90 atoms): 35 s on one shared H100.", "rev-vdW-DF2 force constants of an adsorbate by finite differences in our DFT code, 2 runs (90 atoms): 633 to 696 s each on 16 vCPUs (AMD EPYC, Intel Xeon)."]}